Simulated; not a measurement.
{"formula": "Fe2ScSnO6", "space_group": "P1", "property": "a calculation that gave no result", "of": {"calculation": "the spins' linear response", "settings": {"transition": "Curie", "functional": "r2SCAN"}}, "method": {"name": "the spins' linear response, for the crystal as relaxed in r²SCAN+U (U = 2.5 eV on Fe)", "program": "dft"}, "notes": ["The remaining notes are on the crystal's structure and ground state.", "In our tests on oxides, the gap in r²SCAN with a U missed measured ones by 0.5 eV on average, and was about as often too wide as too narrow.", "r²SCAN+U can choose the wrong magnetic order, or give one to a crystal that really has none."], "caution": "The crystal's structure or ground state is in some doubt; see the notes after the results.", "structure": {"cell": {"a": 5.236, "b": 5.253, "c": 5.597, "alpha": 117.18, "beta": 90.78, "gamma": 119.86}, "sites": [["Fe", "1a", 0, 0, 0], ["Fe", "1a", 0.4889, 0.9829, 0.4843], ["Sc", "1a", 0.2787, 0.5619, 0.8598], ["Sn", "1a", 0.7847, 0.5761, 0.3728], ["O", "1a", 0.0842, 0.4936, 0.1807], ["O", "1a", 0.1957, 0.0732, 0.6611], ["O", "1a", 0.3928, 0.0835, 0.1739], ["O", "1a", 0.5892, 0.7855, 0.6717], ["O", "1a", 0.675, 0.7722, 0.1816], ["O", "1a", 0.8696, 0.4536, 0.6613]], "relaxed_in": "r²SCAN+U (U = 2.5 eV on Fe)", "starting_structure": "a calculated one from the Alexandria database"}, "ground_state": {"method": "r²SCAN+U", "program": "dft", "energy_above_hull_meV_per_atom": 30, "magnetic_order": "ferrimagnetic"}, "notes_on_the_results": {"notes": ["The calculation in r²SCAN gave no ordering temperature. The response leaves out the U with which the crystal was relaxed. In this calculation its electrons settled in a metallic state, which is probably not their lowest, so there are no values.", "The remaining notes are on the crystal's structure and ground state.", "The lowest calculated mixture of competing phases rests on the fitted energy of Fe, with which that metal's compounds are usually off by 0.1 eV for each of its atoms, and seldom by over 0.3. Alloys and other metal-rich compounds of Fe are left out in r²SCAN+U, and one of them might lower the mixture."]}, "run_times": {"this_calculation": ["r²SCAN single point (10 atoms, 5×5×5 k-mesh, spin-polarised, light settings): 53 s on 4 vCPUs (AMD EPYC)."]}}